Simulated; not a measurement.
{"formula": "Hf5NiSb3", "space_group": "P6_3/mcm", "property": "orbital make-up of the electronic states", "method": {"name": "r²SCAN, with Löwdin's projections of the states", "program": "our DFT code", "known_error": "In our tests on 61 crystals, our DFT code and VASP agreed within 0.05 eV on a centre and 1 point on a share nine times in ten, but another choice of orbitals often changes a share by 10 to 60% of itself, and typically moves a centre by 0.1 eV, or by 0.3 for an early metal's d and 0.7 for a metal's p."}, "notes": ["Our DFT code projects the states on free atoms' orbitals, made orthogonal by Löwdin's method, and our own script averages over energy, so counts and shares are approximate.", "A shell's centre is the mean energy of the middle 80% of its filled states, over all its element's atoms, and its marks are the means around their 10% and 90% points. Its count includes its share of the bonds, so a formally empty shell has one too.", "Energies are from the Fermi level, and states are counted down to −12 eV, or −17 for Hf 5d, Sb 5s and Sb 5p. A shell may have gaps between its marks, so its centre is a mean and needn't be a level. Weight in a distant band can pull a mark far out, and the centre too.", "Densities of states are of both spins, and are converged to about 5%, except beside narrow peaks and in dips. Those at the Fermi level are averaged over about 0.1 eV, so beside a steep edge they take in its tail.", "The rest of the states lies in shells that aren't named, such as most elements' outer s, or in no orbital, as between the atoms. Most metals' empty p shells aren't projected on, so their neighbours' counts and shares take in part of that weight.", "These states are calculated without spin–orbit coupling, which would split Hf 5d and Sb 5p."], "structure": {"cell": {"a": 8.536, "c": 5.692}, "sites": [["Hf", "4d", "1/3", "2/3", 0], ["Hf", "6g", 0.2552, 0, 0.25], ["Ni", "2b", 0, 0, 0], ["Sb", "6g", 0.6106, 0, 0.25]], "relaxed_in": "r²SCAN", "starting_structure": "a calculated one from the Materials Project"}, "values": {"filled_shells": {"Hf 5d": {"electrons_per_atom": 3.3, "centre_eV": -2.33, "lower_mark_eV": -6.5, "upper_mark_eV": -0.3}, "Ni 3d": {"electrons_per_atom": 8.8, "centre_eV": -2.19, "lower_mark_eV": -3.2, "upper_mark_eV": -1.0}, "Sb 5s": {"electrons_per_atom": 1.4, "centre_eV": -10.6, "lower_mark_eV": -11.8, "upper_mark_eV": -7.1}, "Sb 5p": {"electrons_per_atom": 3.5, "centre_eV": -4.07, "lower_mark_eV": -6.2, "upper_mark_eV": -1.8}}, "states_at_the_fermi_level_per_eV_per_atom": 0.6, "mean_states_per_eV_per_atom_in_ranges_from_the_fermi_level": {"−1.5 to 0 eV": 0.74, "−0.3 to 0 eV": 0.81, "0 to 0.3 eV": 0.42, "0 to 1.5 eV": 0.45}, "shares_at_the_fermi_level_percent": {"Hf 5d": 72, "Ni 3d": 12, "Sb 5p": 5, "Sb 5s": 1, "the rest": 11}, "states_at_the_fermi_level_per_eV_per_atom_of_its_element": {"Hf 5d": 0.77, "Ni 3d": 0.62, "Sb 5s": 0.014, "Sb 5p": 0.092}}, "ground_state": {"method": "r²SCAN", "program": "our DFT code", "energy_above_hull_meV_per_atom": 11, "magnetic_order": "none"}, "notes_on_the_results": {"notes": ["Within 1.5 eV of the Fermi level the density of states, per eV and atom and averaged over about 0.1 eV, is highest (0.85) at −1.15 eV. Within 1.5 eV of the Fermi level it is lowest (0.33) at +0.35 eV."]}, "run_times": {"this_property": ["Our DFT code, r²SCAN single point with density of states (18 atoms, 150 k-points, 972-point k-mesh for the density of states): 56 s on 16 vCPUs (AMD EPYC)."]}}